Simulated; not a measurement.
{"formula": "AcMo(BO3)2", "space_group": "R-3", "property": "orbital make-up of the electronic states", "method": {"name": "r²SCAN+U (U = 2.7 eV on Mo), with Löwdin's projections of the states", "program": "our DFT code", "known_error": "In our tests on eleven compounds of Cr to Ni, VASP's U, which acts on other orbitals than our DFT code's, gave the d states 1 to 9 points more of the valence edge, in one made the lowest empty state another band's, and moved the d states' centre up by up to 0.4 eV and the anion's p down by up to 0.6 in the five where those were compared, while another choice of orbitals often changes a share by 10 to 60% of itself."}, "notes": ["Our DFT code projects the states on free atoms' orbitals, made orthogonal by Löwdin's method, and our own script averages over energy, so counts and shares are approximate.", "A shell's centre is the mean energy of the middle 80% of its filled states, over all its element's atoms, and its marks are the means around their 10% and 90% points. Its count includes its share of the bonds, so a formally empty shell has one too.", "What a shell has below the lowest energy that is counted, as in the 2s bands of N, O and F, is left out, so its count can be short.", "Energies are from the valence-band top, and states are counted down to −12 eV. A shell may have gaps between its marks, so its centre is a mean and needn't be a level. Weight in a distant band can pull a mark far out, and the centre too.", "The U lowers the filled states of the shell that it acts on and raises the empty ones, so these figures depend on its size.", "The shares of the highest filled and the lowest empty state are means over any states that are degenerate with them. Those within 0.3 eV can differ, since a flatter band nearby can outweigh that state.", "The rest of the states lies in shells that aren't named, such as most elements' outer s, or in no orbital, as between the atoms. Most metals' empty p shells aren't projected on, so their neighbours' counts and shares take in part of that weight.", "The d shell of Ac is wide enough to take in part of the neighbours' states, so its weight in the filled states can be too high.", "The f shell of Ac is empty in the free atom, so its count is mixed in from other states, and its weight in the filled states depends much on the projection.", "The values leave out spin–orbit coupling.", "The remaining notes are on the crystal's structure and ground state.", "The gap in r²SCAN+U may be too narrow, but a U on Mo or W can also open a gap in a crystal that is really a metal.", "r²SCAN+U can choose the wrong magnetic order, or give one to a crystal that really has none."], "caution": "The crystal's structure or ground state is in some doubt; see the notes after the results.", "values": {"filled_shells": {"Ac 6d": {"electrons_per_atom": 0.9, "centre_eV": -4.42, "lower_mark_eV": -6.9, "upper_mark_eV": -2.1}, "Ac 5f": {"electrons_per_atom": 0.4, "centre_eV": -3.78, "lower_mark_eV": -6.7, "upper_mark_eV": -1.7}, "Mo 4d": {"electrons_per_atom": 4.0, "centre_eV": -2.48, "lower_mark_eV": -6.6, "upper_mark_eV": -0.2}, "B 2p": {"electrons_per_atom": 1.0, "centre_eV": -5.75, "lower_mark_eV": -6.6, "upper_mark_eV": -3.9}, "O 2p": {"electrons_per_atom": 4.9, "centre_eV": -4.1, "lower_mark_eV": -6.9, "upper_mark_eV": -1.9}}, "shares_within_0.3_eV_of_the_valence_band_top_percent": {"Mo 4d": 58, "O 2p": 37, "Ac 6d": 1, "B 2p": 1, "Ac 5f": 1, "the rest": 3}, "shares_within_0.3_eV_of_the_conduction_band_bottom_percent": {"Mo 4d": 45, "B 2p": 18, "Ac 6d": 14, "O 2p": 10, "Ac 5f": 2, "the rest": 11}, "shares_of_the_highest_filled_state_percent": {"Mo 4d": 56, "O 2p": 41, "Ac 5f": 1, "the rest": 2}, "shares_of_the_lowest_empty_state_percent": {"Mo 4d": 43, "B 2p": 19, "Ac 6d": 18, "O 2p": 11, "the rest": 10}, "other_spins_edge_below_the_valence_band_top_eV": 1.59, "other_spins_edge_above_the_conduction_band_bottom_eV": 0.17, "top_and_bottom_have_opposite_spins": false}, "structure": {"cell": {"a": 5.048, "c": 16.923}, "sites": [["Ac", "3a", 0, 0, 0], ["Mo", "3b", 0, 0, 0.5], ["B", "6c", 0, 0, 0.239], ["O", "18f", 0.0401, 0.422, 0.909]], "relaxed_in": "r²SCAN+U (U = 2.7 eV on Mo)", "starting_structure": "a calculated one from the Alexandria database"}, "ground_state": {"method": "r²SCAN+U", "program": "our DFT code", "energy_above_hull_meV_per_atom": 26, "magnetic_order": "ferromagnetic", "kind_of_order_is_decided_in_this_method": false}, "notes_on_the_results": {"notes": ["The remaining notes are on the crystal's structure and ground state.", "The magnetic order is undecided, since the lowest states are too close to rank with confidence.", "The gap depends on the order: in r²SCAN+U and on the same k-points, another state, with opposed spins and no net moment, has a gap that is 0.22 eV wider."]}, "run_times": {"this_property": ["Our DFT code, r²SCAN+U single point with density of states (10 atoms, 6×6×6 k-mesh, 13×13×13 k-mesh for the density of states, spin-polarised): 46 s on 16 vCPUs (Intel Xeon)."]}}